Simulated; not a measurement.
{"formula": "C4H3Cl4O4Rb", "space_group": "P-1", "property": "effective masses", "method": {"name": "r²SCAN+rVV10 without spin–orbit coupling or phonons, as the bare bands' conductivity masses, averaged over each edge's carriers at 300 K", "program": "The DFT code and BoltzTraP2 26.3.1"}, "notes": ["A carrier's mass is the harmonic mean over directions.", "The distance to the next band is the least at one k-point, among the states within 0.1 eV of the edge.", "A density-of-states mass gives the effective density of states at 300 K, and can lie under the conductivity mass where a band isn't parabolic.", "Coordinates of k are in the reciprocal axes of the conventional cell.", "The remaining notes are on the crystal's structure and ground state.", "The gap in r²SCAN+rVV10 is typically 20 to 30% too narrow, by our tests."], "caution": "Some of these results are doubtful; see the notes after them.", "structure": {"cell": {"a": 6.25, "b": 7.206, "c": 11.332, "alpha": 85.67, "beta": 74.91, "gamma": 80.8}, "sites": [["Rb", "2i", 0.2196, 0.2351, 0.4581], ["H", "2i", 0.1534, 0.067, 0.831], ["H", "2i", 0.298, 0.6796, 0.5662], ["H", "2i", 0.2875, 0.87, 0.204], ["C", "2i", 0.1897, 0.8629, 0.695], ["C", "2i", 0.1961, 0.9157, 0.8216], ["C", "2i", 0.3342, 0.7299, 0.2404], ["C", "2i", 0.3645, 0.7432, 0.3701], ["O", "2i", 0.0571, 0.9594, 0.6445], ["O", "2i", 0.2708, 0.6329, 0.4537], ["O", "2i", 0.3198, 0.7109, 0.6532], ["O", "2i", 0.4782, 0.8626, 0.3824], ["Cl", "2i", 0.025, 0.1913, 0.0757], ["Cl", "2i", 0.1203, 0.5956, 0.2351], ["Cl", "2i", 0.4532, 0.8434, 0.8602], ["Cl", "2i", 0.4037, 0.3635, 0.8564]], "relaxed_in": "r²SCAN+rVV10", "starting_structure": "a measured one from the Crystallography Open Database"}, "values": {"electron_mass_mₑ": 9.4, "electron_masses_by_direction_mₑ": {"at 10° from [110]": 5.6, "at 16° from the normal to the ab plane": 10, "at 16° from [1−10]": 24}, "electron_mass_within_layers_mₑ": 9.0, "electron_density_of_states_mass_mₑ": 9.4, "effective_density_of_conduction_states_at_300_K_per_cm3": 7.3e+20, "conduction_bottom_at": "near k = (0.33, 0.2, −0.13)", "distance_to_the_next_conduction_band_eV": 0.01, "hole_mass_mₑ": 12, "hole_masses_by_direction_mₑ": {"at 2° from [01−1]": 7.3, "at 17° from [110]": 14, "at 27° from [1−1−1]": 25}, "hole_mass_within_layers_mₑ": 14, "hole_density_of_states_mass_mₑ": 8.7, "effective_density_of_valence_states_at_300_K_per_cm3": 6.5e+20, "valence_top_at": "zone-boundary point k = (0, 0.5, 0.5)", "distance_to_the_next_valence_band_eV": 0.0}, "ground_state": {"method": "r²SCAN+rVV10", "program": "dft", "energy_above_hull_meV_per_atom": 183, "magnetic_order": "none"}, "notes_on_the_results": {"notes": ["The remaining notes are on the crystal's structure and ground state.", "The crystal's relaxation moved far from the starting structure.", "Its volume ends 8% smaller than in the measured structure from which it began. The calculation leaves out thermal and zero-point expansion."], "on_the_method": {"known_error": "We have no test on bands as narrow as its electrons' and holes', whose masses depend strongly on the functional, and whose real carriers often hop as small polarons."}}, "run_times": {"this_property": ["r²SCAN+rVV10 single point with band energies, 6 runs (32 atoms, 24 k-points): from 10 s (bands at 1 k-point) to 34 s (bands at 320 k-points) on 16 vCPUs (AMD EPYC), summing to 2.4 min.", "BoltzTraP2, band interpolation and Boltzmann transport (32 atoms, 7 bands, 512 irreducible k-points): 7 s on 4 vCPUs (Intel Xeon).", "Together these used 38 vCPU-minutes."]}}